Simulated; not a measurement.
{"formula": "CsTe2O6", "space_group": "R-3m", "property": "infrared spectrum", "method": {"name": "r²SCAN, from the harmonic vibrations at Γ and the Born charges", "program": "dft", "known_error": "In our tests of r²SCAN on 200 measured infrared and Raman lines of 41 crystals, half of the frequencies were within 1.6% and nine in ten within 7%, soft ones worst, but no intensity was compared with a measurement."}, "notes": ["By symmetry, the optical modes are 5A1g + 7Eg, seen in Raman spectra alone; 7A2u + 10Eu, seen in infrared spectra alone; and 3A1u + 2A2g, seen in neither.", "Only a few kinds of bond are examined in naming a mode's motion, so it may also stretch others.", "The lines are at their harmonic, transverse frequencies. Stability away from Γ wasn't calculated. Intensities are areas, averaged over directions and for a mole of the formula as it's written. A relative one has the largest as 100, and is null where symmetry forbids the line. Brackets give the direction of the field that is absorbed. Only the main shares of the kinetic energy are given.", "The values leave out spin–orbit coupling."], "caution": "Some of these results are doubtful; see the notes after them.", "values": {"infrared_active_lines": 17, "strongest_line_cm-1": 351, "its_intensity_km_per_mol": 1997, "total_intensity_km_per_mol": 9743, "highest_polar_longitudinal_frequency_cm-1": 736, "lines": [{"frequency_cm-1": 57, "symmetry": "Eg", "relative_intensity": null, "raman_active": true, "kinetic_energy": "Cs 100%"}, {"frequency_cm-1": 57, "symmetry": "Eu (⊥ c)", "relative_intensity": 3, "raman_active": false, "kinetic_energy": "Cs 72%, Te 20%"}, {"frequency_cm-1": 58, "symmetry": "A2u (∥ c)", "relative_intensity": 0, "raman_active": false, "kinetic_energy": "Cs 72%, Te 21%"}, {"frequency_cm-1": 58, "symmetry": "A1g", "relative_intensity": null, "raman_active": true, "kinetic_energy": "Cs 99%"}, {"frequency_cm-1": 118, "symmetry": "A1u", "relative_intensity": null, "raman_active": false, "kinetic_energy": "Te 69%, O 31%"}, {"frequency_cm-1": 121, "symmetry": "Eu (⊥ c)", "relative_intensity": 0, "raman_active": false, "kinetic_energy": "Te 91%"}, {"frequency_cm-1": 128, "symmetry": "A2u (∥ c)", "relative_intensity": 54, "raman_active": false, "kinetic_energy": "Te 60%, O 40%"}, {"frequency_cm-1": 140, "symmetry": "Eg", "relative_intensity": null, "raman_active": true, "kinetic_energy": "O 100%"}, {"frequency_cm-1": 165, "symmetry": "Eu (⊥ c)", "relative_intensity": 1, "raman_active": false, "kinetic_energy": "Te 60%, O 40%"}, {"frequency_cm-1": 199, "symmetry": "Eu (⊥ c)", "relative_intensity": 7, "raman_active": false, "kinetic_energy": "Te 53%, O 47%"}, {"frequency_cm-1": 224, "symmetry": "A1u", "relative_intensity": null, "raman_active": false, "kinetic_energy": "O 73%, Te 27%"}, {"frequency_cm-1": 225, "symmetry": "A1g", "relative_intensity": null, "raman_active": true, "kinetic_energy": "O 99%"}, {"frequency_cm-1": 225, "symmetry": "A2g", "relative_intensity": null, "raman_active": false, "kinetic_energy": "O 100%"}, {"frequency_cm-1": 232, "symmetry": "Eu (⊥ c)", "relative_intensity": 20, "raman_active": false, "kinetic_energy": "O 86%"}, {"frequency_cm-1": 264, "symmetry": "A2u (∥ c)", "relative_intensity": 0, "raman_active": false, "kinetic_energy": "O 69%, Te 31%"}, {"frequency_cm-1": 273, "symmetry": "Eg", "relative_intensity": null, "raman_active": true, "kinetic_energy": "O 100%"}, {"frequency_cm-1": 326, "symmetry": "Eu (⊥ c)", "relative_intensity": 38, "raman_active": false, "kinetic_energy": "O 95%"}, {"frequency_cm-1": 329, "symmetry": "Eg", "relative_intensity": null, "raman_active": true, "kinetic_energy": "O 100%"}, {"frequency_cm-1": 337, "symmetry": "A2u (∥ c)", "relative_intensity": 1, "raman_active": false, "kinetic_energy": "Te 59%, O 41%"}, {"frequency_cm-1": 351, "symmetry": "Eu (⊥ c)", "relative_intensity": 100, "raman_active": false, "kinetic_energy": "O 57%, Te 43%"}, {"frequency_cm-1": 393, "symmetry": "A1g", "relative_intensity": null, "raman_active": true, "kinetic_energy": "O 100%"}, {"frequency_cm-1": 407, "symmetry": "A2u (∥ c)", "relative_intensity": 0, "raman_active": false, "kinetic_energy": "O 70%, Te 30%"}, {"frequency_cm-1": 414, "symmetry": "Eg", "relative_intensity": null, "raman_active": true, "kinetic_energy": "O 100%"}, {"frequency_cm-1": 438, "symmetry": "A2u (∥ c)", "relative_intensity": 16, "raman_active": false, "kinetic_energy": "O 64%, Te 36%"}, {"frequency_cm-1": 460, "symmetry": "A1g", "relative_intensity": null, "raman_active": true, "kinetic_energy": "O 100%"}, {"frequency_cm-1": 461, "symmetry": "Eu (⊥ c)", "relative_intensity": 16, "raman_active": false, "kinetic_energy": "O 59%, Te 41%"}, {"frequency_cm-1": 566, "symmetry": "Eu (⊥ c)", "relative_intensity": 63, "raman_active": false, "kinetic_energy": "O 83%, Te 17%", "motion": "stretches Te–O"}, {"frequency_cm-1": 577, "symmetry": "A2u (∥ c)", "relative_intensity": 78, "raman_active": false, "kinetic_energy": "O 89%", "motion": "stretches Te–O"}, {"frequency_cm-1": 596, "symmetry": "Eg", "relative_intensity": null, "raman_active": true, "kinetic_energy": "O 100%", "motion": "stretches Te–O"}, {"frequency_cm-1": 606, "symmetry": "A1g", "relative_intensity": null, "raman_active": true, "kinetic_energy": "O 100%", "motion": "stretches Te–O"}, {"frequency_cm-1": 606, "symmetry": "A2g", "relative_intensity": null, "raman_active": false, "kinetic_energy": "O 100%", "motion": "stretches Te–O"}, {"frequency_cm-1": 650, "symmetry": "Eu (⊥ c)", "relative_intensity": 89, "raman_active": false, "kinetic_energy": "O 95%", "motion": "stretches Te–O"}, {"frequency_cm-1": 697, "symmetry": "A1u", "relative_intensity": null, "raman_active": false, "kinetic_energy": "O 96%", "motion": "stretches Te–O"}, {"frequency_cm-1": 733, "symmetry": "Eg", "relative_intensity": null, "raman_active": true, "kinetic_energy": "O 100%", "motion": "stretches Te–O"}]}, "structure": {"cell": {"a": 7.317, "c": 18.374}, "sites": [["Cs", "6c", 0, 0, 0.3772], ["Te", "3a", 0, 0, 0], ["Te", "9d", 0.5, 0, 0.5], ["O", "18h", 0.1299, 0.8701, 0.1851], ["O", "18h", 0.1363, 0.8637, 0.9348]], "relaxed_in": "r²SCAN", "starting_structure": "a measured one from the Crystallography Open Database"}, "ground_state": {"method": "r²SCAN", "program": "dft", "energy_above_hull_meV_per_atom": 0, "magnetic_order": "none"}, "notes_on_the_results": {"notes": ["The second strongest line, at 650 cm⁻¹, is 89% as strong as the strongest, so a small error could make them change places.", "The Born charges, as means over directions and each element's atoms, are 1.40 for Cs, 6.14 for Te and −2.28 for O. A line's dipole needn't follow from the mean Born charges, since their principal values run from 4.88 to 9.86 for Te and from −4.23 to −1.15 for O.", "The remaining notes are on the crystal's structure and ground state.", "At its size, the gap in r²SCAN is typically 20 to 40% too narrow, by our tests, and can be under half the real one."]}, "run_times": {"this_property": ["r²SCAN DFPT Γ-point phonons, permittivity and Born charges with their ground state (18 atoms, 108 k-points, further k-points of its own for the field's response): 80 s on 16 vCPUs (AMD EPYC)."]}}